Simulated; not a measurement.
{"formula": "Pt4Cu3", "space_group": "R3", "property": "Bader charges", "method": {"name": "r²SCAN, with Bader's analysis of the density", "program": "our DFT code", "known_error": "In our tests on over 100 crystals, our DFT code's and VASP's mean charges of an element differed by 0.01 e in the median, and by about 0.3 e at most, in perchlorates, where our DFT code's match a calculation with all the electrons."}, "notes": ["A Bader charge is not an oxidation state: in a salt it's usually smaller, and in an alloy it also counts how the atoms share the space.", "Our own script averages the atoms' charges, and gives any maximum of the density on a bond between two like atoms of a non-metal or metalloid to those atoms.", "Electrons between the atoms, as in an electride, count as an atom's unless the density has a maximum there.", "The values leave out spin–orbit coupling."], "values": {"mean_charges_e": {"Pt": -0.28, "Cu": 0.37}, "mean_basin_volumes_Å3": {"Pt": 16.3, "Cu": 10.5}}, "structure": {"cell": {"a": 7.133, "c": 6.595}, "sites": [["Pt", "3a", 0, 0, 0], ["Pt", "9b", 0.0472, 0.8088, 0.6591], ["Cu", "9b", 0.1446, 0.4316, 0.9931]], "relaxed_in": "r²SCAN", "starting_structure": "a calculated one from the Alexandria database"}, "ground_state": {"method": "r²SCAN", "program": "our DFT code", "energy_above_hull_meV_per_atom": 38, "magnetic_order": "none"}, "run_times": {"this_property": ["Our DFT code, r²SCAN single point with Bader charges (7 atoms, 1,024 k-points): 59 s on 4 vCPUs (AMD EPYC)."]}}